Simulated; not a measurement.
{"formula": "ZrBrCl2", "space_group": "Amm2", "property": "relaxed structure and formation energy", "method": {"name": "r²SCAN+rVV10", "program": "dft", "known_error": "On crystals of molecules or chains in our tests, it missed measured formation enthalpies by 0.07 eV per atom and volumes by 3% on average. Its competing phases and elements may have used any of our builds. Put on one zero, their energies agreed within 0.13 meV per atom in nine of ten, but about one magnetic run in fifty ended in another state."}, "notes": ["A learned potential took the relaxation's first steps, and DFT finished it. No distortion of lower symmetry was looked for, except any that an order of spins or orbitals brings, so the crystal may be unstable against one.", "The hull is built from a list of measured and predicted phases of these elements, in the same method. Most of those were relaxed by a learned potential and then loosely by DFT, which in a few left the potential's cell as it was.", "In our tests the cohesive energies of 22 transition metals missed by 0.4 eV per atom on average, and a compound carries its elements' errors in proportion.", "A label such as Cl1 counts that element's sites, in the structure's order.", "The formation energy is relative to ω-Zr (lower in r²SCAN+rVV10 than its usual form), solid Br₂ and Cl₂ molecules.", "Our list of phases has no other structure of this formula, so none was compared."], "caution": "Some of these results are doubtful; see the notes after them.", "values": {"formation_energy_eV_per_atom": -1.933, "energy_above_hull_meV_per_atom": 12, "cohesive_energy_eV_per_atom": 4.45, "band_gap_eV": 0.35, "gap_is_direct": false, "least_direct_gap_eV": 0.49, "density_g_per_cm3": 3.57, "volume_Å3_per_atom": 28.14, "magnetic_order": "none", "dimensions_of_bonding": 1, "is_polar": true, "nearest_neighbours_Å": {"Zr–Cl": 2.53, "Zr–Br": 2.67}, "neighbours": {"Zr": "4 Cl (1 at 2.53, 1 at 2.56 and 2 at 2.57 Å), 2 Br at 2.67 Å and 2 Zr at 2.96 and 3.15 Å [ZrCl₄Br₂ octahedron, angles 85 to 93°]", "Br": "2 Zr at 2.67 Å (67° apart)", "Cl1": "2 Zr at 2.53 Å (71° apart)", "Cl2": "2 Zr at 2.56 Å (76° apart)", "Cl3": "2 Zr at 2.57 Å (76° apart)"}, "lowest_mixture_of_other_formulas": [{"formula": "Zr3BrCl7", "space_group": "P3m1", "share_of_atoms": 0.5, "formation_energy_eV_per_atom": -2.043, "structure_is_from": "Alexandria"}, {"formula": "ZrBr3", "space_group": "Pmmn", "share_of_atoms": 0.273, "formation_energy_eV_per_atom": -1.587}, {"formula": "ZrCl4", "space_group": "P2/c", "share_of_atoms": 0.227, "formation_energy_eV_per_atom": -2.161, "structure_is_from": "the Materials Project"}], "energy_above_that_mixture_meV_per_atom": 12}, "structure": {"cell": {"a": 6.107, "b": 11.449, "c": 6.439}, "sites": [["Zr", "4c", 0.242, 0, 0], ["Br", "4d", 0, 0.1685, 0.1715], ["Cl", "2a", 0, 0, 0.6805], ["Cl", "2b", 0.5, 0, 0.3137], ["Cl", "4e", 0.5, 0.1521, 0.8381]], "relaxed_in": "r²SCAN+rVV10", "before_relaxation": {"source": "a calculated one from the Open Quantum Materials Database", "space_group": "Amm2", "cell": {"a": 6.147, "b": 11.789, "c": 6.687}, "sites": [["Zr", "4c", 0.2587, 0, 0], ["Br", "4d", 0, 0.1624, 0.164], ["Cl", "2a", 0, 0, 0.6963], ["Cl", "2b", 0.5, 0, 0.3095], ["Cl", "4e", 0.5, 0.1518, 0.8416]]}}, "notes_on_the_results": {"notes": ["With a gap as narrow as this crystal's, r²SCAN+rVV10 can put the wrong valley lowest, as it does in Ge.", "Through its 2 Br and 4 Cl, Zr shares faces with 2 Zr.", "The strongest bonds, judged by their lengths, form chains, and the shortest contact between those is Br–Br at 3.72 Å.", "No lower state came from starting with parallel or opposed spins. The first, coarse run had moments, which died in the relaxation.", "The band gap is indirect, from a point near k = (0.5, 0.46, 0.1) to the zone-boundary point k = (0, 1, 0). The least direct gap lies at the zone-boundary point k = (0.5, 1, 0). Here k is in the reciprocal axes of the conventional cell.", "In r²SCAN+rVV10, a gap as narrow as this crystal's is often half the real one, or less."]}, "run_times": {"relaxation_and_ground_state": ["The learned potential PET-MAD, first guess at the structure, which DFT may not use (8 atoms): 12 s on 4 vCPUs (AMD EPYC).", "r²SCAN+rVV10 single point, 5 runs (8 atoms): from 11 s (72 k-points, light settings) to 25 s (72 k-points, spin-polarised, light settings) on 4 vCPUs (Intel Xeon), summing to 97 s.", "r²SCAN+rVV10 relaxation, 3 runs (8 atoms, 180 k-points): from 8 s (2 steps) to 35 s (spin-polarised, 7 steps) on 16 vCPUs (Intel Xeon), summing to 69 s.", "r²SCAN+rVV10 single point with band energies (8 atoms, 5×5×5 k-mesh, bands at 123 k-points): 15 s on 16 vCPUs (Intel Xeon).", "r²SCAN+rVV10 single point with band energies (8 atoms, 5×5×5 k-mesh, bands at 43 k-points): 18 s on 4 vCPUs (Intel Xeon).", "Together these used 31 vCPU-minutes."]}}